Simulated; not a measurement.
{"material": "amorphous Ta₅₆Ti₂₉Ba₁₅ oxide", "family": "optical oxide films and glasses", "design": {"base": "Ta", "second": "Ba", "second_percent": 15, "third": "Ti", "third_percent": 29, "fourth": null, "fourth_percent": 0}, "nominal_atomic_percent": {"Ba": 4.79, "O": 68.05, "Ta": 17.89, "Ti": 9.27}, "method": "One cell of this glass, which learned potentials quenched from the melt and DFT then relaxed. One cell's values scatter about the glass's. Springs kept the hot anions from pairing. So fast a quench leaves more disorder than a real glass has, and the composition may really crystallise or unmix. VASP then calculated the cells in r²SCAN+rVV10 at one k-point, without spin. A cell counts as relaxed if no force is over 0.15 eV/Å. A learned potential proposes how the ions follow a strain or a field, and directions in which it slides are pinned. That can leave one cell's modulus a fifth too high. The moduli are Voigt's averages, an upper bound. Neighbours are counted within 1.32 times the cation's usual distance to its three nearest anions, and their means are over the cations. The mean bond length averages each kind of bond's median. The formation energy is from the elements' crystals and molecules, whose runs had their own cutoff and k-meshes, with no correction. The electrons' responses are plain r²SCAN's. The spectrum is of independent electrons on a finer mesh, with the empty bands raised by HSE06's shift. Tauc's line is fitted where α is 30,000 to 200,000 per cm, and no gap is given where it ends well below the cells' lowest transitions. The index is at 633 nm, from ε∞ in a finite field, with that spectrum's dispersion.", "check_against_measurements": {"summary": "Against measurements on dense films and bulk glasses of oxides and oxynitrides, this method's mean error, and its root-mean-square error in a change, were: density 1% low and 5% (45 cases); Young's modulus 18% low and 21% (29 cases); index 1% high and 3% (34 cases); dielectric constant κ 3% low and 37% (76 cases); Tauc gap 13% low and 23% (31 cases, and 1 with no value). Over amorphous materials of all sorts, they were 1% high and 2% for 50 bond lengths, and 1% high and 13% for 53 coordination numbers. No formation energy or thermal conductivity was compared.", "properties": {"density": {"bar": "met", "least_change_taken_as_resolved": "12%"}, "Young's modulus": {"bar": "missed, with an error in a change of 21% (23% among films), against a bar of 11% and 64% for predicting no change", "least_change_taken_as_resolved": "26%"}, "refractive index": {"bar": "missed, with an error in a change of 4.1% among films, against a bar of 3.5% and 19% for predicting no change", "least_change_taken_as_resolved": "7%"}, "dielectric constant κ": {"bar": "missed, with an error in a change of 37% (45% among films), against a bar of 15% and 90% for predicting no change", "least_change_taken_as_resolved": "57%"}, "Tauc gap": {"bar": "missed, with an error in a change of 23%, against a bar of 9% and 39% for predicting no change", "least_change_taken_as_resolved": "26%"}, "mean bond length": {"bar": "missed, with an error in a change of 2.7% among films, against a bar of 2% and 22% for predicting no change", "least_change_taken_as_resolved": "4%"}, "mean coordination number": {"bar": "missed, with an error in a change of 13% (15% among films), against a bar of 10% and 69% for predicting no change", "least_change_taken_as_resolved": "17%"}}}, "atoms_in_the_cell": {"Ba": 5, "O": 68, "Ta": 18, "Ti": 9}, "density_g_per_cm3": 6.692, "youngs_modulus_gpa": 79.962, "mean_coordination": 6.281, "mean_bond_length_angstrom": 2.157, "formation_energy_ev_per_atom": -3.183, "static_dielectric_constant": 20.905, "refractive_index": 2.143, "tauc_gap_ev": 4.455, "bulk_modulus_gpa": 45.305, "shear_modulus_gpa": 33.156, "electronic_dielectric_constant": 4.395, "hse06_gap_between_levels_at_gamma_ev": 4.279, "failures": [], "structure_from_the_learned_potential": {"cubic_cell_side_angstrom": 11.334, "positions_angstrom": {"Ba": [[7.673, 1.168, 10.991], [6.259, 3.487, 6.934], [2.925, 9.227, 2.358], [11.187, 8.706, 6.049], [9.479, 3.562, 3.791]], "O": [[1.51, 2.581, 7.044], [4.19, 8.733, 0.127], [4.447, 6.386, 4.233], [8.886, 10.466, 5.71], [3.893, 3.459, 9.907], [10.143, 2.341, 7.632], [8.53, 8.208, 7.69], [8.488, 6.15, 10.21], [9.407, 10.305, 1.401], [8.333, 1.967, 5.702], [2.945, 7.634, 6.4], [0.423, 4.84, 1.859], [3.72, 8.008, 8.88], [5.58, 8.461, 2.413], [0.957, 7.626, 8.13], [9.911, 2.872, 0.81], [3.249, 4.63, 0.867], [6.496, 6.14, 7.96], [1.909, 10.297, 8.573], [6.533, 10.375, 0.342], [6.152, 1.638, 8.845], [7.462, 6.664, 3.658], [1.437, 3.508, 10.81], [11.261, 0.088, 6.738], [0.559, 10.438, 2.127], [1.517, 7.667, 4.155], [6.367, 8.067, 9.944], [7.851, 7.909, 1.154], [1.708, 5.131, 4.052], [3.304, 1.515, 8.277], [11.127, 4.333, 6.028], [8.928, 5.383, 1.664], [10.733, 0.312, 10.878], [4.252, 10.878, 9.767], [10.243, 3.487, 9.827], [6.72, 8.885, 5.505], [5.377, 2.515, 0.829], [9.27, 8.778, 3.682], [7.57, 3.793, 10.926], [1.872, 6.626, 10.227], [5.732, 4.788, 1.9], [7.722, 2.235, 2.356], [1.663, 9.757, 11.238], [8.409, 11.307, 8.018], [1.92, 6.885, 1.583], [2.48, 5.197, 6.353], [3.955, 5.56, 8.393], [2.429, 0.421, 3.54], [4.578, 10.338, 4.278], [2.62, 0.025, 6.104], [10.328, 6.189, 8.323], [0.653, 2.499, 4.139], [8.651, 4.679, 7.557], [5.113, 1.56, 3.515], [6.37, 4.082, 4.231], [0.88, 1.727, 1.339], [11.009, 5.708, 10.929], [3.24, 2.672, 5.016], [1.034, 1.605, 9.349], [5.352, 5.75, 10.704], [6.006, 10.252, 7.778], [10.698, 8.602, 10.458], [10.763, 7.662, 1.842], [10.285, 0.515, 3.709], [1.124, 4.598, 8.492], [5.121, 1.039, 6.348], [10.23, 6.226, 3.908], [7.262, 10.718, 3.315]], "Ta": [[3.996, 0.796, 4.874], [9.147, 4.55, 11.297], [1.609, 0.496, 7.58], [11.302, 2.209, 11.01], [3.126, 9.47, 10.005], [6.069, 2.86, 2.574], [6.169, 8.662, 0.414], [8.323, 6.395, 8.423], [9.379, 0.851, 6.688], [7.574, 9.702, 6.976], [8.954, 7.198, 2.487], [0.731, 0.883, 2.985], [1.57, 5.427, 0.401], [1.658, 3.615, 5.37], [2.292, 3.102, 9.014], [11.044, 9.981, 0.409], [10.601, 4.17, 7.809], [0.527, 6.424, 2.966]], "Ti": [[4.778, 4.153, 0.085], [6.097, 9.458, 3.859], [2.555, 6.634, 7.891], [9.054, 10.498, 3.218], [2.816, 6.492, 5.005], [5.96, 5.7, 3.468], [5.193, 6.71, 9.219], [0.087, 7.075, 9.691], [5.029, 0.511, 8.259]]}}, "structure_relaxed_by_dft": {"cubic_cell_side_angstrom": 11.067, "positions_angstrom": {"Ba": [[7.448, 0.945, 0.011], [6.114, 3.063, 6.908], [3.222, 9.62, 1.589], [10.659, 8.409, 6.001], [9.612, 3.685, 3.646]], "O": [[1.641, 2.7, 6.854], [4.172, 7.887, 10.501], [4.596, 6.787, 4.365], [8.4, 10.314, 5.359], [3.985, 2.971, 10.036], [10.003, 2.409, 7.082], [8.199, 8.203, 7.418], [8.36, 5.859, 9.898], [9.107, 10.289, 1.508], [8.075, 2.151, 5.308], [1.798, 7.204, 6.302], [0.557, 4.906, 1.9], [3.611, 7.453, 8.125], [5.3, 7.852, 2.048], [0.996, 7.957, 8.385], [9.737, 2.841, 0.806], [3.263, 4.495, 0.991], [6.12, 5.737, 7.717], [2.244, 10.07, 7.92], [6.028, 9.867, 0.227], [5.846, 1.265, 9.042], [7.251, 6.929, 3.586], [1.466, 3.502, 10.496], [10.86, 11.021, 6.807], [0.66, 10.25, 2.064], [1.747, 7.866, 3.905], [6.524, 7.474, 9.421], [7.794, 7.742, 0.953], [1.916, 5.322, 3.94], [3.329, 1.546, 8.045], [0.013, 4.503, 5.825], [8.727, 5.324, 1.681], [10.463, 0.286, 10.618], [3.679, 10.337, 9.872], [9.928, 3.39, 9.494], [6.238, 8.737, 5.528], [5.256, 2.272, 1.314], [9.261, 8.698, 3.62], [7.226, 3.604, 10.885], [1.905, 6.53, 9.907], [5.695, 4.666, 2.054], [7.763, 2.194, 2.489], [1.385, 9.18, 10.782], [7.988, 0.316, 7.518], [2.027, 6.943, 1.384], [2.96, 5.11, 6.152], [3.517, 4.879, 8.514], [2.724, 0.655, 3.114], [4.327, 9.858, 4.033], [2.194, 0.361, 5.575], [10.002, 6.371, 8.019], [0.922, 2.613, 3.97], [8.403, 4.735, 7.257], [5.512, 1.356, 3.95], [6.304, 4.22, 4.401], [0.883, 1.722, 1.297], [10.792, 5.603, 10.717], [3.512, 2.627, 4.924], [1.041, 1.618, 9.026], [5.284, 5.453, 10.52], [5.787, 9.709, 8.149], [9.958, 8.478, 10.199], [10.574, 7.789, 1.639], [10.18, 0.579, 3.989], [1.017, 4.704, 8.257], [4.932, 0.354, 6.414], [10.152, 6.324, 3.737], [6.911, 9.994, 3.135]], "Ta": [[3.989, 0.564, 4.801], [8.858, 4.386, 11.048], [1.497, 0.595, 7.319], [0.001, 2.123, 10.654], [2.662, 8.763, 9.408], [6.133, 2.786, 2.918], [6.005, 8.103, 0.235], [7.86, 6.43, 8.219], [9.153, 0.932, 6.131], [7.115, 9.676, 6.888], [8.821, 7.143, 2.409], [0.892, 0.911, 2.966], [1.655, 5.312, 0.392], [1.968, 3.648, 5.229], [2.544, 3.174, 8.84], [10.631, 9.645, 0.514], [10.282, 4.228, 7.496], [0.769, 6.643, 2.822]], "Ti": [[4.837, 3.874, 0.338], [5.77, 8.756, 3.754], [2.177, 6.187, 7.817], [8.714, 10.344, 3.369], [2.818, 6.612, 4.935], [5.854, 5.742, 3.51], [4.931, 6.38, 9.04], [10.904, 7.04, 9.538], [4.668, 0.176, 8.499]]}}, "run_times": ["melt and quench on the learned potential PET-MAD-S 1.6 (with VASP's single points, to correct its pressure), 6 runs (100 to 103 atoms): 4,367 to 10,646 s each on 4 vCPUs (AMD EPYC, Intel Xeon).", "r²SCAN+rVV10 relaxation in VASP, 6 runs (100 to 103 atoms): 562 to 2,664 s each on 16 vCPUs (AMD EPYC, Intel Xeon).", "r²SCAN response to a field in VASP, 4 runs (100 to 101 atoms): 2,208 to 2,983 s each on 16 vCPUs (AMD EPYC).", "r²SCAN+rVV10 force constants in VASP, 4 runs (100 to 101 atoms): 510 to 1,164 s each on 16 vCPUs (AMD EPYC, Intel Xeon).", "r²SCAN+rVV10 elastic constants in VASP, 6 runs (100 to 103 atoms): 1,360 to 2,057 s each on 16 vCPUs (AMD EPYC, Intel Xeon).", "HSE06 levels in VASP, 4 runs (100 to 101 atoms): 368 to 752 s each on 16 vCPUs (AMD EPYC, Intel Xeon).", "r²SCAN optical spectrum in VASP, 4 runs (100 to 101 atoms): 876 to 1,280 s each on 16 vCPUs (AMD EPYC, Intel Xeon).", "r²SCAN response to a field in VASP (again, by damped steps, as the Born charges had missed their sum rule) (101 atoms): 2,784 s on 16 vCPUs (Intel Xeon)."]}